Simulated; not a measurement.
{"formula": "PdPt6Zn5", "space_group": "Immm", "property": "optical response and colour of a metal", "method": {"name": "r²SCAN", "program": "dft", "known_error": "In our tests on 21 metals, its reflectance near 633 nm missed the measured one by 4 percentage points in the median, but by 19 to 28 in copper, TiN and AuAl₂, and in an earlier test by 38 in VN."}, "notes": ["The spectrum is that of independent particles, without local fields or spin–orbit coupling. The free electrons' damping isn't calculated, but taken as 0.1 eV. The transitions between bands are smeared by 0.1 eV, and their lifetimes, which would smooth peaks and dips, are left out.", "A reflectance is a flat surface's at normal incidence, and the colour is that of its mirror reflection in daylight. They and ε are means over polarisations. The film is free-standing and has that mean ε, and the sunlight is AM1.5G. The sphere is far smaller than the wavelength, and a value for a range is a mean over photon energy.", "The lowest plasmon is taken as the first energy at which ε₁ rises through zero with an ε₂ under 2, or under 5 if that zero is sharp."], "structure": {"cell": {"a": 4.024, "b": 7.176, "c": 11.915}, "sites": [["Pd", "2a", 0, 0, 0], ["Pt", "4h", 0, 0.2312, 0.5], ["Pt", "8l", 0, 0.262, 0.169], ["Zn", "2d", 0.5, 0, 0.5], ["Zn", "4i", 0, 0, 0.3265], ["Zn", "4j", 0.5, 0, 0.155]], "relaxed_in": "r²SCAN", "starting_structure": "a calculated one from the Alexandria database"}, "values": {"unscreened_plasma_energy_of_free_electrons_eV": 5.56, "least_unscreened_plasma_energy_over_polarisations_eV": 5.07, "polarisation_of_plasmon_and_onset": "along b", "lowest_plasmon_eV": null, "interband_onset_eV": null, "reflectance_percent": {"450 nm": 55, "550 nm": 60, "633 nm": 59, "650 nm": 59}, "permittivity_at_633_nm": {"ε1": -4.4, "ε2": 21}, "interband_ε2": {"0.5 eV": 56, "0.75 eV": 40, "1 eV": 32, "1.25 eV": 26, "1.5 eV": 20, "2 eV": 21, "3 eV": 12, "5 eV": 6.6}, "plasmonic_quality_−ε1/ε2_at_633_nm": 0.21, "colour_CIELAB": {"L*": 82, "a*": -2, "b*": 4, "C*": 4}, "sunlight_absorbed_by_an_opaque_piece_percent": 35, "daylight_through_a_10_nm_film_percent": 23, "width_of_hyperbolic_range_eV": 0.0, "absorption_of_a_small_sphere_in_water_um2_per_um3": {"400 to 700 nm": 17, "700 to 1350 nm": 5.2}, "mean_interband_ε2_from_800_to_2500_nm": 33}, "ground_state": {"method": "r²SCAN", "program": "dft", "energy_above_hull_meV_per_atom": 0, "magnetic_order": "none"}, "notes_on_the_results": {"notes": ["The free electrons' plasma energy is 5.56 eV (5.7 along a, 5.9 along b and 5.1 along c). The plasmon is given for light polarised along b, where the crystal conducts best. That polarisation's ε₁ first rises through zero at 4.79 eV, but with an ε₂ of 5.5 that is too damped to count as a plasmon. That polarisation has no plasmon up to 24 eV.", "For light polarised along b, the ε₂ of the transitions between bands is already over 1 at 0.3 eV, the lowest energy that is looked at, so no onset is given.", "At 633 nm, depending on the polarisation, it reflects 57% along a, 64% along b and 57% along c, a contrast of 8 points by the unrounded values.", "The absorption of a small sphere of it in water has no strong, clear peak between 0.5 and 5 eV, but rises to 62 μm² per μm³ by 5 eV. The sphere's plasmon needs ε₁ near −3.5 and a small ε₂.", "From 4.50 eV to 5.77 eV, ε₁ is negative for one polarisation and positive for another, and that is the widest of several such stretches. But to count as hyperbolic it has to be larger in size than ε₂ in both, and no such range is 0.05 eV wide. Within that stretch it comes nearest at 5.36 eV, where ε is −0.51 + 6.2i along a, 0.59 + 5.9i along b and −0.27 + 6.4i along c."]}, "run_times": {"this_property": ["r²SCAN single point with independent-particle optics (12 atoms, 432 k-points, 184 bands, k·p interpolation between the k-points): 3.4 min on 4 vCPUs (AMD EPYC)."]}}